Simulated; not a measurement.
{"formula": "La6Rh3Pd", "space_group": "P2_1/m", "property": "electric field gradients and quadrupole couplings", "method": {"name": "r²SCAN", "program": "our DFT code", "known_error": "In our tests on 74 crystals, 83 quadrupole couplings of various elements lay typically 10% from the measured ones, and within 25% four times in five, though small ones can be far off."}, "notes": ["The gradients are for atoms at rest. Vzz is the tensor's principal value of largest size. A coupling is the size of eQVzz/h, for the isotope's tabulated quadrupole moment Q (Stone, IAEA, INDC(NDS)-0833, 2021). A site's number counts its element's sites in the structure's order.", "The gradient at Pd is what is left of large parts that cancel. In our repeats of gradients over 0.3 × 10²¹ V/m² that passed our other checks, our DFT code's and VASP's sizes differed by over a quarter at 3 of 36 sites of Pd and 12 of 55 of Pt."], "caution": "Some of these results are doubtful; see the notes after them.", "structure": {"cell": {"a": 12.061, "b": 4.185, "c": 12.397, "beta": 111.08}, "sites": [["La", "2e", 0.0517, 0.25, 0.3928], ["La", "2e", 0.2369, 0.25, 0.7698], ["La", "2e", 0.4034, 0.25, 0.5672], ["La", "2e", 0.4425, 0.25, 0.1041], ["La", "2e", 0.744, 0.25, 0.7335], ["La", "2e", 0.9044, 0.25, 0.0577], ["Rh", "2e", -0.0016, 0.25, 0.7861], ["Rh", "2e", 0.4184, 0.25, 0.3392], ["Rh", "2e", 0.6688, 0.25, 0.0568], ["Pd", "2e", 0.8072, 0.25, 0.4353]], "relaxed_in": "r²SCAN", "starting_structure": "a calculated one from the Alexandria database"}, "values": {"sites": {"La1": {"Vzz_1e21_V_per_m2": 7.07, "asymmetry": 0.24, "Vzz_axis": "at 68° to its shortest bond (to Rh)", "isotope": "139La", "quadrupole_coupling_size_MHz": 35.2, "highest_NQR_line_MHz": 7.5}, "La2": {"Vzz_1e21_V_per_m2": 8.9, "asymmetry": 0.02, "Vzz_axis": "at 86° to its shortest bond (to Rh)", "isotope": "139La", "quadrupole_coupling_size_MHz": 44.3, "highest_NQR_line_MHz": 9.5}, "La3": {"Vzz_1e21_V_per_m2": 7.1, "asymmetry": 0.59, "Vzz_axis": "towards a neighbouring Rh", "isotope": "139La", "quadrupole_coupling_size_MHz": 35.4, "highest_NQR_line_MHz": 7.31}, "La4": {"Vzz_1e21_V_per_m2": 4.12, "asymmetry": 0.43, "Vzz_axis": "along b", "isotope": "139La", "quadrupole_coupling_size_MHz": 20.5, "highest_NQR_line_MHz": 4.32}, "La5": {"Vzz_1e21_V_per_m2": 4.65, "asymmetry": 0.29, "Vzz_axis": "at 89° to its shortest bond (to Rh)", "isotope": "139La", "quadrupole_coupling_size_MHz": 23.2, "highest_NQR_line_MHz": 4.93}, "La6": {"Vzz_1e21_V_per_m2": -2.5, "asymmetry": 0.89, "Vzz_axis": "at 58° to its shortest bond (to Rh)", "isotope": "139La", "quadrupole_coupling_size_MHz": 12.5, "highest_NQR_line_MHz": 2.45}, "Rh1": {"Vzz_1e21_V_per_m2": -8.03, "asymmetry": 0.17}, "Rh2": {"Vzz_1e21_V_per_m2": -4.57, "asymmetry": 0.66}, "Rh3": {"Vzz_1e21_V_per_m2": -4.42, "asymmetry": 0.3}, "Pd": {"Vzz_1e21_V_per_m2": -5.08, "asymmetry": 0.17, "isotope": "105Pd", "quadrupole_coupling_size_MHz": 81.1, "highest_NQR_line_MHz": 24.2}}}, "ground_state": {"method": "r²SCAN", "program": "our DFT code", "energy_above_hull_meV_per_atom": 21, "magnetic_order": "none"}, "notes_on_the_results": {"notes": ["At Rh1, Rh2, Rh3 and Pd, a coarser mesh of k-points may change the gradient by up to a quarter, or by 0.04 × 10²¹ V/m² where it is small.", "Where the asymmetry is near 1, Vzz's sign and axis say little."]}, "run_times": {"this_property": ["Our DFT code, r²SCAN single point with electric field gradients, 2 runs (20 atoms): 30 s (144 k-points) and 82 s (360 k-points) on 16 vCPUs (Intel Xeon)."]}}